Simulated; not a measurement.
{"step": "SiHCl* → SiCl* + H*", "face": "NbSi₂(10-12)", "about": "Part of a network of reactions for the thermal atomic layer deposition of NbSi2 on itself. The slab was cut from the crystal at rev-vdW-DF2's lattice (a = 4.810, c = 6.607 Å), and is 7.6 Å thick, with its lowest 52% of atoms held and Si outermost. In rev-vdW-DF2 it had the lowest surface energy, by only 1 to 3%, of 24 endings of 6 low-index faces that aren't polar, each in its smallest cell, at chemical potentials midway between those of the film's equilibria with its two neighbouring solids. In rev-vdW-DF2's tests of this slab with Cl, CO and an adatom, a finer k-mesh than the energies' moved an energy of adsorption by up to 0.006 eV (0.5%), a wider cell (where the site was the same) by 0.01 eV (1.0%), and more held layers by 0.03 eV (2.5%), where the percentages are of those energies' mean size.", "method": "Plane-wave PAW DFT in our DFT code. rev-vdW-DF2 made the structures and vibrations, from starts that learned potentials proposed, and r²SCAN+rVV10, optB88-vdW and RPBE are single points on those structures. optB88-vdW is close kin to rev-vdW-DF2, so their agreement shows little, and RPBE has no dispersion, so it binds large fragments too weakly. A star marks what is adsorbed. Each fragment is alone in its cell on a clean face, where a film that grows is crowded and rough. Energies are electronic, with no zero-point energy unless they say so. The slab is Nb27Si60, with its lowest 45 atoms held, in a cell of 1.53 nm² by 25 Å, with a dipole correction. Its k-mesh is 2×2 shifted for structures and 3×3 shifted for energies, which are extrapolated from a Gaussian smearing of 0.2 eV. Each energy had a search for lower electronic states. rev-vdW-DF2's also tested for a magnet, and the other methods have spin only where it found one. Wavenumbers are with the slab held still, so by the reduced mass the stretch of a bond to one of its atoms is too low, by up to about half where that atom is much the lighter. Reactants and products are each at their lowest found, and apart, from runs that aren't among those timed here. Atoms count as bonded within 1.22 times the sum of their covalent radii plus 0.1 Å, and hollows of different stacking aren't told apart.", "search": "The learned potential PET-MAD began 18 scans and 40 guesses with the bonds half made, and refined the lowest, which it also tried at 24 other places. Another learned potential climbed from 32 copies of the lowest tops. DFT tried 2 of the lowest paths, and a lower one may exist. Moves between sites and conformers are taken to be faster than the step. One calculator jumped between all these structures, which is the likely cause of any warning on its trajectory's energy.", "known_errors": ["Against 15 barriers of small molecules on Ru, Rh, Ir and NiAl, derived from measurements (three are those of functionals that match molecular beams, one of them RPBE), the mean absolute error was 0.41 eV (46% of the mean size) in rev-vdW-DF2, 0.50 (55%) in r²SCAN+rVV10, 0.35 (39%) in optB88-vdW and 0.16 (18%) in RPBE. On average rev-vdW-DF2 put the 7 from the gas 0.56 eV (77%) too low, the 5 splittings on the surface 0.29 eV (31%) too low and the 3 recombinations 0.28 eV (22%) too high. In rev-vdW-DF2, 29 differences between them of over 0.2 eV (0.87 on average) were 58% off, and 86% had the right sign. So rev-vdW-DF2 missed our pass mark (0.2 eV and 25%, with differences under 50% off and 85% right in sign). RPBE met it. Trends between faces are barely tested. No measured case had a halogen, a precursor or a large ligand, or was on Mo or a silicide.", "A random 162 steps were searched again on PET-MAD alone, about three times as hard and from another seed. In rev-vdW-DF2 its top was over 0.1 eV lower (about 14% of a typical barrier) in 24, and that much higher in 11. Only 10 of the lower ones were converged saddles that lead to the products, and those were at most 0.5 eV lower.", "As a test of the program alone, VASP made r²SCAN+rVV10 single points on the same structures for 1099 steps of smaller fragments without spin. Its barriers differed from our DFT code's by a mean 0.004 eV (0.6% of their mean size), and by at most 0.03."], "outcome": "The top is a saddle that was converged on DFT's forces, with a negative curvature along its mode. DFT relaxations from its two sides gave the structures before and after it. Those could stop at 0.05 eV/Å, so either may be a shelf and no true minimum.", "top_above_the_reactants_eV": {"rev-vdW-DF2": 0.05, "r²SCAN+rVV10": 0.04, "optB88-vdW": 0.06, "RPBE": 0.14, "range": "0.10 eV, of values near zero (0.02 eV without RPBE)"}, "reaction_energy_eV": {"rev-vdW-DF2": -0.41, "r²SCAN+rVV10": -0.5, "optB88-vdW": -0.42, "RPBE": -0.32, "range": "0.18 eV, 44% of their mean size (0.09 eV without RPBE)", "signs": "agree"}, "rates": {"about": "By transition-state theory, at kT/h over the highest in free energy of the top and the two sides, with no tunnelling, diffusion or count of equivalent paths. Where two fragments meet, a constant is per site, and is to be multiplied by both coverages. The adsorbate's atoms vibrate harmonically on a rigid slab, with imaginary modes and those under 50 cm⁻¹ raised to that, which understates the entropy of what is loosely bound.", "°C": [200, 300, 400], "forward": {"rev-vdW-DF2_zero_point_change_to_the_top_eV": -0.05, "rev-vdW-DF2_prefactor_over_the_top_at_300_°C_per_s": "7.7e+12", "log10_rate_constant_per_s": {"rev-vdW-DF2": [12.8, 12.9, 12.9], "r²SCAN+rVV10": [12.9, 13.0, 13.0], "optB88-vdW": [12.8, 12.8, 12.9], "RPBE": [11.9, 12.1, 12.3], "range": [1.0, 0.9, 0.7], "range_without_RPBE": [0.1, 0.2, 0.1]}}, "backward": {"rev-vdW-DF2_zero_point_change_to_the_top_eV": -0.05, "rev-vdW-DF2_prefactor_over_the_top_at_300_°C_per_s": "9.4e+12", "log10_rate_constant_per_s": {"rev-vdW-DF2": [8.6, 9.4, 10.0], "r²SCAN+rVV10": [7.7, 8.7, 9.4], "optB88-vdW": [8.4, 9.2, 9.8], "RPBE": [8.6, 9.4, 10.0], "range": [0.9, 0.7, 0.6], "range_without_RPBE": [0.9, 0.7, 0.6]}}}, "in_rev-vdW-DF2": {"apart": {"SiHCl*": "Si to 2 Nb and 2 Si; H to 1 Nb", "H*": "H to 1 Nb and 1 Si", "SiCl*": "Si to 2 Nb and 2 Si"}, "along_the_path": {"before": {"eV_against_the_top_on_the_structures_mesh": -0.02, "parting_Si1–H2_Å": 1.75, "bonded": "Si to 2 Nb and 2 Si; H to 1 Nb"}, "top": {"eV_against_the_top_on_the_structures_mesh": 0.0, "parting_Si1–H2_Å": 1.94, "bonded": "Si to 2 Nb and 2 Si; H to 1 Nb"}, "after": {"eV_against_the_top_on_the_structures_mesh": -0.21, "parting_Si1–H2_Å": 2.78, "bonded": "Si to 2 Nb and 2 Si; H to 1 Nb and 1 Si"}}, "at_the_top": {"bonds_to_the_slab_Å": {"Si1–Si(s)": [2.52, 2.55], "Si1–Nb(s)": [2.55, 2.63], "H2–Nb(s)": [1.89]}, "own_bonds_Å": {"Si1–Cl3": 2.07}, "bader_charge_e": -0.47, "bader_charges_e": {"Si1": 0.67, "H2": -0.41, "Cl3": -0.73}, "work_function_eV": {"clean": 4.98, "with_it": 5.05}, "d_band_centre_of_the_bonded_atoms_when_clean_eV": 0.6, "largest_move_of_a_slab_atom_Å": 0.12, "wavenumbers_cm-1": "365i 68 83 142 194 271 535 677 1429", "structure_Å": "Si1 0.00 0.00 0.44; H2 0.64 -1.83 0.59; Cl3 -0.36 0.10 2.48; Nb(s) -1.71 -0.34 -1.53; Nb(s) 1.31 -1.51 -1.15; Si(s) -0.82 2.17 -0.63; Si(s) 2.15 1.00 -0.39"}}, "run_times": ["a search for a fragment's poses with the learned potential PET-MAD (90 atoms): 176 s on 16 vCPUs (AMD EPYC).", "a search for a step's saddles with the learned potential PET-MAD (90 atoms): 581 s on 16 vCPUs (AMD EPYC).", "rev-vdW-DF2 search for a saddle and its ends in our DFT code, with the learned potential PET-MAD choosing the steps (90 atoms): 343 s on 16 vCPUs (AMD EPYC).", "rev-vdW-DF2 relaxation of a slab in our DFT code (87 atoms): 33 s on 16 vCPUs (AMD EPYC).", "rev-vdW-DF2 single point on a slab in our DFT code, with a search for lower electronic states, 3 runs (87 to 90 atoms): 16 to 269 s each on 16 vCPUs (AMD EPYC).", "r²SCAN+rVV10 single point on a slab in our DFT code, with a search for lower electronic states, 2 runs (87 to 90 atoms): 89 to 158 s each on 16 vCPUs (AMD EPYC).", "optB88-vdW single point on a slab in our DFT code, with a search for lower electronic states, 2 runs (87 to 90 atoms): 48 to 60 s each on 16 vCPUs (AMD EPYC).", "RPBE single point on a slab in our DFT code, with a search for lower electronic states, 2 runs (87 to 90 atoms): 24 to 46 s each on 16 vCPUs (AMD EPYC).", "searches for saddles and their ends with a learned potential, and not DFT (90 atoms): 16 s on one shared H100.", "rev-vdW-DF2 force constants of an adsorbate by finite differences in our DFT code (90 atoms): 366 s on 16 vCPUs (AMD EPYC)."]}